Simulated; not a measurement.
{"material": "amorphous SiO₂/largely crystalline HfO₂ with an oxide layer of 50% Ca and 50% La, at 3.6×10¹⁴ cations/cm²", "family": "thinner and thicker dipole layers between amorphous silica and largely crystalline hafnia", "design": {"dopant": "Ca", "codopant": "La", "share": 50, "cations": 4}, "added_cations_1e14_per_cm2": {"Ca": 1.81, "La": 1.81}, "method": "Learned potentials made this structure. NEP89 quenched the two films, and PET-MAD relaxed them, and then, with every mass set to 25 u, melted the middle of the stack at 5000 K, held it at 3200 K for 4.5 ps, cooled it to 1400 K in 9 ps and then to 100 K, and relaxed it. r²SCAN at 500 eV (PAW, Γ point, dipole correction) then relaxed it for up to 12 steps, towards 0.12 eV/Å. Atoms tagged 0 stayed where the potentials put them, and those tagged 2 moved as one body. The undoped stacks' and crystalline oxides' values were calculated beforehand in the DFT code, with the same PAW files. A threshold shift is the vacuum step of a blank, which is the same stack with a layer of HfO₂, less this stack's. The blank's layer has as many cations as this one. What HSE06 adds to the blank is taken from a blank with eight. No cell was tested for whether bonds still join the silica to the hafnia.", "check_against_measurements": "At this dose the method failed its check. With La, Al and Y, mean shifts from the blank were 0.165 V off, where predicting no shift gives 0.166, though the three came out in the measured order. From the stack with no layer, which wasn't the check's zero, they were 0.05 V off. The measured values were interpolated or scaled from other doses, and the other elements and quantities are unchecked at this one. No measured shift was compared for Ca. Measured with La alone, in other stacks: −55 mV for each 10¹⁴/cm² (Suarez-Segovia et al., IEEE Electron Device Letters), and −0.35 V from a cap of unknown dose (Sato et al., VLSI Symposium 2008).", "limits": "There is no silicon channel, gate metal or fixed charge, and the layer was put at the interface by hand. The potentials have no explicit long-range electrostatics. PET-MAD's energies favour large dipoles more than r²SCAN's do, so it probably exaggerates differences between layers. The slab's free faces can set its gap. The melt's height is fixed by an assumed volume for each oxide, which the added thickness mostly repeats.", "note": "This is one small glass. Its step scatters from glass to glass by 0.6 to 1.2 V, depending on the layer, so only the mean of many is a prediction. A state's shares are as the DFT code divides it among the atoms, and another division would give other shares.", "zero_of_the_shifts": "The blank only adds HfO₂ to HfO₂, which should shift nothing, yet its vacuum step lies 0.21 ± 0.05 V from that of the stack with no layer, for an unknown cause. So the zero of these shifts is unsure by about that much, and those from the blank were mostly more negative than the measured ones.", "threshold_shift_of_all_cells_V": {"mean": -0.35, "standard_error": 0.078, "cells": 127, "mean_from_the_stack_with_no_layer": -0.136}, "r2SCAN": {"vacuum_step_hafnia_less_silica_eV": -2.23, "slab_gap_eV": 2.693, "highest_filled_state_shares": {"O": 0.93, "Si": 0.07, "Hf": 0.0, "Ca": 0.0, "La": 0.0}, "lowest_empty_state_shares": {"O": 0.39, "Si": 0.0, "Hf": 0.6, "Ca": 0.0, "La": 0.0}, "threshold_shift_V": 0.634, "largest_force_left_eV_per_angstrom": 0.08, "dopants": {"Ca": {"effective_coordination_number": 4.9, "oxygen_bond_angstrom": 2.4, "share_of_its_oxygens_on_Si": 0.5, "share_of_its_oxygens_on_Hf": 0.8}, "La": {"effective_coordination_number": 3.96, "oxygen_bond_angstrom": 2.352, "share_of_its_oxygens_on_Si": 0.67, "share_of_its_oxygens_on_Hf": 0.44}}, "Si_O_Si_bridges": 39, "oxygens_on_one_Si": 18, "O_O_bonds": 0}, "structure_from_the_learned_potentials": {"cell_angstrom": [10.5, 10.5, 28.0], "elements": "O O Si O O O O O O Si Si O Si Si Si O O O Si O O O Si O O O Si Si O O Si O O O Si O Si O O Si O O O O O Si O Si O Si Si O O Si Si Si O O O O O Si O O O O Si Si O O O O Hf O O Hf Hf O O Hf O O O Hf O O O O O O O O O Hf O O O Hf Hf O O Hf O Hf O O Hf O Hf O Hf O O O Hf O Hf Hf O O O O O Hf Hf O Hf Hf Hf Hf O O O O O O Hf O O O O Hf O O O Ca La O O Ca La O O", "tags": "011110111000001011111011111000010110111000100010011000110110111011010101211221211111222112112222112221111222212121111222221121121111112211222222111111111", "positions_angstrom": [[4.499, 5.243, 8.212], [1.863, 2.807, 10.07], [8.776, 6.663, 15.243], [0.072, 8.579, 7.57], [6.861, 8.76, 12.646], [5.368, 9.921, 8.042], [6.095, 6.663, 9.633], [9.942, 4.182, 12.041], [0.208, 7.446, 10.213], [0.792, 3.009, 8.863], [7.914, 2.068, 6.588], [8.447, 5.785, 8.722], [2.76, 0.124, 5.848], [0.438, 2.083, 6.078], [7.698, 6.879, 9.673], [2.792, 8.955, 5.435], [8.056, 6.747, 11.254], [10.272, 9.796, 10.101], [0.284, 1.558, 15.552], [8.309, 8.298, 9.178], [1.684, 1.192, 14.974], [0.823, 3.657, 5.693], [3.083, 9.783, 11.43], [6.04, 1.313, 10.02], [5.302, 8.566, 14.858], [7.902, 2.592, 11.382], [1.608, 2.069, 11.551], [3.788, 9.513, 8.236], [1.086, 4.467, 8.144], [6.609, 2.054, 5.583], [2.963, 7.455, 6.266], [5.959, 4.038, 10.094], [4.731, 3.863, 5.958], [5.525, 2.633, 12.333], [5.068, 5.383, 9.726], [4.02, 1.155, 5.43], [8.125, 7.751, 12.515], [9.57, 8.557, 12.42], [4.267, 9.388, 12.466], [8.201, 5.135, 7.265], [9.337, 1.757, 5.835], [6.716, 5.608, 6.696], [1.733, 8.889, 11.837], [8.079, 3.522, 7.293], [2.84, 0.066, 7.467], [6.01, 0.874, 8.458], [3.898, 5.189, 16.957], [5.057, 2.26, 6.116], [9.622, 5.495, 6.494], [9.479, 2.909, 11.154], [6.257, 2.672, 10.93], [3.342, 8.028, 7.743], [1.396, 0.926, 5.388], [5.08, 5.308, 6.683], [2.199, 8.718, 18.067], [9.933, 8.592, 8.956], [7.493, 1.018, 7.779], [2.624, 0.834, 11.72], [7.232, 4.901, 17.048], [1.676, 6.366, 6.282], [1.915, 3.226, 12.642], [5.588, 9.407, 13.48], [9.839, 3.151, 9.59], [4.261, 6.503, 5.885], [3.47, 9.587, 9.87], [10.17, 0.374, 16.562], [0.707, 5.04, 6.632], [0.202, 8.745, 11.262], [0.707, 1.94, 7.66], [0.014, 1.692, 11.615], [5.08, 1.998, 7.729], [3.805, 5.619, 10.694], [9.14, 4.717, 21.073], [7.504, 2.363, 16.698], [5.67, 2.297, 18.508], [3.888, 2.13, 22.178], [7.388, 2.131, 22.18], [9.078, 7.58, 18.579], [5.637, 6.079, 22.554], [5.417, 9.118, 16.779], [3.385, 8.127, 17.113], [5.683, 7.544, 18.157], [7.815, 7.288, 16.448], [9.167, 8.962, 17.07], [0.384, 8.853, 20.797], [9.141, 3.274, 22.602], [3.888, 8.852, 20.794], [5.599, 5.103, 18.964], [9.328, 5.087, 15.34], [3.892, 6.131, 20.595], [1.121, 5.969, 13.299], [0.894, 5.655, 16.946], [7.382, 8.851, 20.796], [9.133, 9.965, 21.08], [7.386, 6.132, 20.595], [9.134, 0.831, 22.553], [2.004, 2.198, 18.627], [0.375, 6.536, 18.592], [5.636, 9.969, 21.083], [7.393, 3.602, 20.787], [2.137, 3.272, 22.596], [0.192, 1.258, 18.516], [0.744, 8.446, 17.425], [2.138, 3.896, 17.228], [9.215, 5.03, 18.776], [0.389, 6.133, 20.594], [5.641, 4.719, 21.072], [5.637, 0.834, 22.559], [0.385, 7.376, 22.183], [9.187, 10.238, 18.875], [3.887, 7.377, 22.183], [4.212, 0.125, 16.773], [9.132, 8.52, 22.608], [9.935, 7.807, 15.404], [0.448, 4.204, 13.902], [0.298, 2.741, 16.857], [7.335, 6.364, 18.41], [0.387, 2.129, 22.177], [2.136, 6.077, 22.55], [3.891, 3.601, 20.785], [2.136, 0.83, 22.55], [0.384, 0.882, 20.594], [3.721, 2.66, 16.909], [8.904, 3.744, 17.139], [7.383, 7.376, 22.184], [1.949, 4.037, 15.181], [3.899, 1.204, 18.397], [2.136, 9.964, 21.078], [7.295, 1.004, 18.401], [3.958, 6.39, 18.528], [2.19, 4.993, 18.991], [9.035, 2.332, 18.711], [2.231, 10.159, 18.801], [2.196, 7.518, 19.169], [3.894, 0.882, 20.596], [2.136, 8.52, 22.606], [5.494, 3.74, 17.004], [7.349, 9.969, 16.937], [7.384, 0.882, 20.597], [0.389, 3.602, 20.783], [5.634, 8.523, 22.612], [2.14, 4.716, 21.072], [9.137, 6.079, 22.552], [5.639, 3.276, 22.598], [5.52, 3.411, 15.077], [3.53, 2.354, 14.348], [7.129, 2.271, 14.031], [8.089, 6.768, 13.799], [5.935, 0.399, 13.959], [1.619, 7.008, 15.274], [1.626, 5.605, 11.039], [9.762, 2.39, 14.584], [5.631, 10.267, 18.927]]}, "structure_after_r2SCAN": {"cell_angstrom": [10.5, 10.5, 28.0], "elements": "O O Si O O O O O O Si Si O Si Si Si O O O Si O O O Si O O O Si Si O O Si O O O Si O Si O O Si O O O O O Si O Si O Si Si O O Si Si Si O O O O O Si O O O O Si Si O O O O Hf O O Hf Hf O O Hf O O O Hf O O O O O O O O O Hf O O O Hf Hf O O Hf O Hf O O Hf O Hf O Hf O O O Hf O Hf Hf O O O O O Hf Hf O Hf Hf Hf Hf O O O O O O Hf O O O O Hf O O O Ca La O O Ca La O O", "tags": "011110111000001011111011111000010110111000100010011000110110111011010101211221211111222112112222112221111222212121111222221121121111112211222222111111111", "positions_angstrom": [[4.499, 5.243, 8.212], [1.926, 2.789, 9.986], [9.106, 6.782, 15.048], [0.185, 8.599, 7.5], [6.929, 8.784, 12.45], [5.368, 9.921, 8.042], [6.141, 6.728, 9.571], [10.032, 4.234, 12.042], [0.298, 7.531, 10.144], [0.792, 3.009, 8.863], [7.914, 2.068, 6.588], [8.447, 5.785, 8.722], [2.76, 0.124, 5.848], [0.438, 2.083, 6.078], [7.747, 6.941, 9.606], [2.792, 8.955, 5.435], [8.15, 6.775, 11.166], [10.357, 9.87, 9.994], [0.63, 1.655, 15.338], [8.394, 8.335, 9.092], [1.966, 1.302, 14.622], [0.823, 3.657, 5.693], [3.145, 9.842, 11.412], [6.081, 1.341, 10.011], [5.529, 8.514, 14.71], [7.981, 2.62, 11.368], [1.712, 2.121, 11.492], [3.788, 9.513, 8.236], [1.086, 4.467, 8.144], [6.609, 2.054, 5.583], [2.963, 7.455, 6.266], [6.047, 4.083, 10.064], [4.731, 3.863, 5.958], [5.597, 2.649, 12.292], [5.151, 5.424, 9.694], [4.02, 1.155, 5.43], [8.22, 7.814, 12.386], [9.618, 8.682, 12.301], [4.326, 9.408, 12.435], [8.201, 5.135, 7.265], [9.337, 1.757, 5.835], [6.716, 5.608, 6.696], [1.773, 9.005, 11.82], [8.079, 3.522, 7.293], [2.84, 0.066, 7.467], [6.01, 0.874, 8.458], [4.32, 5.252, 16.729], [5.057, 2.26, 6.116], [9.622, 5.495, 6.494], [9.56, 2.964, 11.168], [6.329, 2.709, 10.89], [3.342, 8.028, 7.743], [1.396, 0.926, 5.388], [5.08, 5.308, 6.683], [2.592, 8.786, 17.846], [10.021, 8.641, 8.869], [7.493, 1.018, 7.779], [2.751, 0.909, 11.671], [7.64, 4.952, 16.827], [1.676, 6.366, 6.282], [2.073, 3.354, 12.463], [5.709, 9.405, 13.356], [9.867, 3.189, 9.6], [4.261, 6.503, 5.885], [3.498, 9.59, 9.862], [10.57, 0.458, 16.348], [0.707, 5.04, 6.632], [0.277, 8.84, 11.174], [0.707, 1.94, 7.66], [0.116, 1.753, 11.62], [5.08, 1.998, 7.729], [3.92, 5.674, 10.693], [9.558, 4.786, 20.823], [7.85, 2.403, 16.477], [6.061, 2.364, 18.306], [4.306, 2.2, 21.929], [7.806, 2.201, 21.931], [9.494, 7.656, 18.363], [6.055, 6.149, 22.304], [5.812, 9.173, 16.579], [3.794, 8.19, 16.925], [6.09, 7.61, 17.956], [8.181, 7.38, 16.281], [9.558, 9.05, 16.863], [0.802, 8.923, 20.547], [9.559, 3.344, 22.353], [4.306, 8.922, 20.544], [6.004, 5.174, 18.725], [9.708, 5.24, 15.171], [4.31, 6.201, 20.345], [1.332, 6.088, 13.113], [1.389, 5.813, 16.66], [7.8, 8.921, 20.546], [9.551, 10.035, 20.83], [7.804, 6.202, 20.345], [9.552, 0.901, 22.303], [2.416, 2.279, 18.409], [0.785, 6.59, 18.329], [6.054, 10.039, 20.834], [7.81, 3.672, 20.537], [2.555, 3.342, 22.347], [0.609, 1.346, 18.287], [1.151, 8.527, 17.171], [2.562, 3.986, 16.962], [9.658, 5.091, 18.491], [0.806, 6.203, 20.344], [6.059, 4.789, 20.822], [6.055, 0.904, 22.31], [0.803, 7.446, 21.934], [9.599, 10.315, 18.644], [4.304, 7.447, 21.933], [4.595, 0.169, 16.571], [9.55, 8.59, 22.358], [10.254, 7.941, 15.153], [0.717, 4.347, 13.786], [0.733, 2.818, 16.652], [7.749, 6.425, 18.177], [0.804, 2.199, 21.927], [2.554, 6.147, 22.3], [4.308, 3.671, 20.535], [2.554, 0.9, 22.3], [0.802, 0.952, 20.344], [4.124, 2.722, 16.673], [9.282, 3.774, 16.862], [7.801, 7.446, 21.934], [2.318, 4.107, 14.946], [4.294, 1.282, 18.161], [2.554, 10.034, 20.828], [7.691, 1.077, 18.163], [4.354, 6.469, 18.284], [2.581, 5.074, 18.74], [9.429, 2.406, 18.456], [2.622, 10.23, 18.571], [2.584, 7.602, 18.96], [4.312, 0.952, 20.346], [2.554, 8.59, 22.356], [5.887, 3.813, 16.802], [7.748, 10.05, 16.695], [7.802, 0.952, 20.347], [0.806, 3.672, 20.533], [6.051, 8.593, 22.362], [2.558, 4.786, 20.822], [9.555, 6.149, 22.302], [6.057, 3.346, 22.348], [5.907, 3.509, 14.882], [3.862, 2.529, 14.021], [7.379, 2.193, 13.912], [8.268, 6.87, 13.692], [6.089, 0.376, 13.868], [1.96, 7.26, 14.989], [1.735, 5.658, 10.842], [10.007, 2.55, 14.534], [6.048, 10.328, 18.69]]}, "run_times": ["melt and quench of 2 cells with the learned potential PET-MAD, 64 runs (153 atoms): 2,078 to 5,791 s each on 4 vCPUs (AMD EPYC, Intel Xeon).", "r²SCAN relaxation, 127 runs (153 atoms): 92 to 796 s each on 16 vCPUs (AMD EPYC, Intel Xeon).", "HSE06 single point, 4 runs (153 atoms): 467 to 1,190 s each on 16 vCPUs (AMD EPYC, Intel Xeon)."]}